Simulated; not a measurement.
{"formula": "MgCo2Si", "space_group": "P4/mmm", "property": "altermagnetism and spin splitting", "method": {"name": "r²SCAN", "program": "dft", "known_error": "Its classing of a given order agreed with a second analysis for all 137 antiferromagnets in our tests, so it is as sure as the calculated order and structure."}, "notes": ["The remaining notes are on the crystal's structure and ground state.", "r²SCAN puts the magnetic metals Cr, Fe and Co too low in energy beside many of their compounds, so one that has been made can seem unstable, most of all where that element is among its competing phases.", "r²SCAN can give a metal moments that are too large, or that the real one lacks, and can choose the wrong order."], "values": {"is_altermagnet": false, "largest_spin_moment_within_a_sphere_μB": 0.65}, "structure": {"cell": {"a": 2.782, "c": 6.083}, "sites": [["Mg", "1a", 0, 0, 0], ["Co", "2h", 0.5, 0.5, 0.288], ["Si", "1b", 0, 0, 0.5]], "relaxed_in": "r²SCAN", "starting_structure": "a calculated one from the Alexandria database"}, "ground_state": {"method": "r²SCAN", "program": "dft", "energy_above_hull_meV_per_atom": 60, "magnetic_order": "antiferromagnetic"}, "notes_on_the_results": {"notes": ["In the calculated order, spins are parallel out to 2.58 Å, and opposed in all of the Co–Co pairs at 2.78 Å and in none at 3.50 Å. The real crystal's pattern can be another.", "It isn't an altermagnet, since a translation takes one spin's atoms to the other's, which makes the two spins' bands the same at every k-point. None of the orders that were searched is one."]}}